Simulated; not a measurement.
{"formula": "NaBiPd2F8", "space_group": "I422", "property": "band gap", "method": {"name": "HSE06, without phonons or spin–orbit coupling, but for the values that name the coupling", "program": "dft", "known_error": "We have no test on such crystals, and in our tests on nine compounds of Pd, Pt or Ir without moments, none an oxide, fluoride or chloride, HSE06 missed the measured gap by 0.3 eV on average, either way."}, "notes": ["If this gap lies between the filled and the empty d levels of Pd, excitations within that shell can absorb light far below it.", "The change that spin–orbit coupling makes to the gap is from HSE06 made self-consistent with it.", "Coordinates of k are in the reciprocal axes of the conventional cell."], "structure": {"cell": {"a": 5.578, "c": 10.611}, "sites": [["Na", "2a", 0, 0, 0], ["Bi", "2b", 0, 0, 0.5], ["Pd", "4d", 0, 0.5, 0.25], ["F", "16k", 0.1718, 0.3196, 0.6158]], "relaxed_in": "r²SCAN", "starting_structure": "a calculated one, made by putting other elements into a structure from the Materials Project or the Crystallography Open Database and relaxing it with the learned potential PET-OMat"}, "values": {"band_gap_eV": 3.21, "gap_type": "indirect", "valence_top_at": "zone-boundary point k = (0.5, 0.5, 0)", "conduction_bottom_at": "Γ", "least_direct_gap_eV": 3.27, "least_direct_gap_at": "Γ", "band_gap_with_spin_orbit_eV": 2.95, "least_direct_gap_with_spin_orbit_eV": 3.01}, "ground_state": {"method": "r²SCAN", "program": "dft", "energy_above_hull_meV_per_atom": 16, "band_gap_eV": 1.32, "band_gap_with_spin_orbit_eV": 1.14, "magnetic_order": "none"}, "run_times": {"this_property": ["HSE06 single point with band energies, 2 runs (12 atoms): 11 s (3×3×3 k-mesh, bands at 2 k-points) and 24 s (5×5×5 k-mesh, bands at 4 k-points) on 16 vCPUs (AMD EPYC).", "HSE06+SOC single point with band energies (12 atoms, 3×3×3 k-mesh, bands at 2 k-points): 2.5 min on 16 vCPUs (Intel Xeon).", "Together these used 50 vCPU-minutes."]}}